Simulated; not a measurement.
{"formula": "CaPd2Ga3", "space_group": "P6/mmm", "property": "Bader charges", "method": {"name": "r²SCAN, with Bader's analysis of the density", "program": "our DFT code", "known_error": "In our tests on over 100 crystals, our DFT code's and VASP's mean charges of an element differed by 0.01 e in the median, and by about 0.3 e at most, in perchlorates, where our DFT code's match a calculation with all the electrons."}, "notes": ["A Bader charge is not an oxidation state: in a salt it's usually smaller, and in an alloy it also counts how the atoms share the space.", "Our own script averages the atoms' charges, and gives any maximum of the density on a bond between two like atoms of a non-metal or metalloid to those atoms.", "Electrons between the atoms, as in an electride, count as an atom's unless the density has a maximum there."], "caution": "The crystal's structure or ground state is in some doubt; see the notes after the results.", "structure": {"cell": {"a": 5.395, "c": 4.212}, "sites": [["Ca", "1a", 0, 0, 0], ["Pd", "2c", "1/3", "2/3", 0], ["Ga", "3g", 0.5, 0, 0.5]], "relaxed_in": "r²SCAN", "starting_structure": "a calculated one from the Alexandria database"}, "values": {"mean_charges_e": {"Ca": 1.41, "Pd": -0.77, "Ga": 0.04}, "mean_basin_volumes_Å3": {"Ca": 13.8, "Pd": 19.9, "Ga": 17.5}}, "ground_state": {"method": "r²SCAN", "program": "our DFT code", "energy_above_hull_meV_per_atom": 32, "magnetic_order": "none"}, "notes_on_the_results": {"notes": ["The remaining notes are on the crystal's structure and ground state.", "Another structure of this formula, one built by analogy with a form of CaPd₂Al₃, in space group P6/mmm too but with its atoms arranged differently, lies 15 meV per atom below the crystal."]}, "run_times": {"this_property": ["Our DFT code, r²SCAN single point with Bader charges (6 atoms, 972 k-points): 15 s on 4 vCPUs (Intel Xeon)."]}}